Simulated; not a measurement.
{"formula": "Am(IO3)3", "space_group": "P2_1/c", "property": "magnetic ground state among collinear orders", "method": {"name": "r²SCAN", "program": "dft", "known_error": "On compounds of Ce, Yb and the actinides in our tests, it told rightly whether a magnet has a net moment or is an antiferromagnet in 29 of 41, and gave moments to 30 of 43 that have no magnetic order."}, "notes": ["The moments are spins alone, and a site's is that within a sphere whose radius is about 0.4 of its atom's shortest bond.", "The values with spin–orbit coupling rest on a further run, with no atom moved and the spins started along c. All the others leave it out.", "Nearly all the compounds of Am from which the hull is built are copies of like elements' compounds, so a missing competing phase is likelier than usual.", "A partly filled 5f shell has several states in r²SCAN, and a calculation can end in one that is up to 0.1 eV per atom above the lowest, with another gap and another ranking of the magnetic orders. In our tests against measurement, r²SCAN bound trivalent americium too weakly, by about 0.8 eV for each Am atom, and tetravalent by 0.4. So it can make americium divalent where it really isn't.", "The moments on americium are the spins alone, without the orbital moment. In trivalent americium, the usual kind, the orbital moment cancels the spin, so americium may really have no moment.", "r²SCAN puts the filled 5f levels of americium too high and the empty ones too low, so the real gap may be much wider than r²SCAN's, as it was by 1.5 to 2 eV in our tests of three dioxides.", "The ground state's band edges weren't searched for again with spin–orbit coupling, so its gap with that may be too wide. The ground state's two gaps alone don't show whether spin–orbit coupling has inverted the bands.", "With spin–orbit coupling a gap in r²SCAN is usually too narrow, unless the bands are inverted, so it needn't be nearer the real one than the gap without."], "caution": "Some of these results are doubtful; see the notes after them.", "values": {"magnetic_order": "ferromagnetic", "kind_of_order_is_decided_in_this_method": false, "net_moment_μB_per_formula_unit": 6.0, "magnetisation_T": 0.33, "site_moments_μB": {"Am": 5.42}, "with_spin_orbit": {"sizes_of_spin_moments_μB": {"Am": 5.22}, "net_spin_moment_μB_per_formula_unit": 5.82}, "without_it_on_the_same_k_points": {"sizes_of_spin_moments_μB": {"Am": 5.42}, "net_spin_moment_μB_per_formula_unit": 6.0}, "list_of_orders": [{"order": "parallel spins", "energy_meV_per_magnetic_atom": 0}, {"order": "spins opposed in 1/3 of the Am–Am pairs at 5.99 Å and none at 6.65 Å", "energy_meV_per_magnetic_atom": 0.2}, {"order": "spins opposed in 2/3 of the Am–Am pairs at 5.99 Å and half at 6.65 Å", "energy_meV_per_magnetic_atom": 0.2}, {"order": "spins opposed in half of the Am–Am pairs at 5.99 Å and half at 6.65 Å", "energy_meV_per_magnetic_atom": 0.3}, {"order": "spins opposed in all of the Am–Am pairs at 5.99 Å and none at 6.65 Å", "energy_meV_per_magnetic_atom": 0.4}]}, "structure": {"cell": {"a": 7.242, "b": 8.634, "c": 13.559, "beta": 99.94}, "sites": [["Am", "4e", 0.1758, 0.2421, 0.1444], ["I", "4e", 0.1727, 0.7077, 0.1129], ["I", "4e", 0.2696, 0.0184, 0.8902], ["I", "4e", 0.3268, 0.5422, 0.8597], ["O", "4e", 0.0228, 0.523, 0.3855], ["O", "4e", 0.0282, 0.1725, 0.4838], ["O", "4e", 0.148, 0.6898, 0.8257], ["O", "4e", 0.1613, 0.5307, 0.1838], ["O", "4e", 0.2409, 0.2051, 0.8269], ["O", "4e", 0.3207, 0.0729, 0.0206], ["O", "4e", 0.3381, 0.029, 0.2348], ["O", "4e", 0.3611, 0.6623, 0.046], ["O", "4e", 0.4748, 0.1694, 0.6325]], "relaxed_in": "r²SCAN", "starting_structure": "a measured one from the Crystallography Open Database"}, "ground_state": {"method": "r²SCAN", "program": "dft", "energy_above_hull_meV_per_atom": 0}, "notes_on_the_results": {"notes": ["By their coarse meshes of k-points, the list's energies can be several meV off.", "The lowest orders that were compared lie within 1 meV per magnetic atom of each other, so in this method the crystal would order only below about 10 K, if at all, unless other pairs of spins couple more strongly.", "One structure of this formula that might lie lower, AmI₃O₉ (a second form in space group P2_1/c, with 52 atoms in its primitive cell), went uncalculated, so the energy above the hull may be too low.", "The magnetic order is undecided, since the lowest states are too close to rank with confidence. One of them has opposed spins and no net moment, and the values are for another.", "This is the lowest state found from 13 collinear starts. The list's distances and energies, per Am, are from rougher runs with fewer k-points, on the structure relaxed from parallel spins. With the full k-points, and relaxed only where that promised a gain, the best other state lies 0.2 meV per Am higher. In the rougher runs, an opposed order at +0.5 meV per Am has a gap in r²SCAN that is 0.06 eV wider than parallel spins'. The list leaves out further states, from +0.4 up."]}}